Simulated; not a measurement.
{"material": "amorphous SiO₂/largely crystalline HfO₂ with an oxide layer of 50% Tb and 50% Ti", "family": "dipole layers between amorphous silica and largely crystalline hafnia", "design": {"dopant": "Tb", "codopant": "Ti", "share": 50}, "added_cations_1e14_per_cm2": {"Tb": 3.63, "Ti": 3.63}, "method": "Learned potentials made this structure. NEP89 quenched the two films, and PET-MAD relaxed them, and then, with every mass set to 25 u, melted the middle of the stack at 5000 K, held it at 3200 K for 4.5 ps, cooled it to 1400 K in 9 ps and then to 100 K, and relaxed it. r²SCAN in our DFT code at 500 eV (PAW, Γ point, dipole correction) then relaxed it for up to 12 steps, towards 0.12 eV/Å. Atoms tagged 0 stayed where the potentials put them, and those tagged 2 moved as one body. The undoped stacks' and crystalline oxides' values were calculated beforehand in our DFT code, with the same PAW files. A threshold shift is the vacuum step of a blank, which is the same stack with a layer of HfO₂, less this stack's. The learned potential is poor for open 4f shells, so it melted Y in place of Tb, and only the DFT relaxation tells the two apart. There Tb is trivalent, with its 4f electrons held in the core, so their levels are left out of the gap.", "check_against_measurements": "This method missed its check: for six elements, differences between mean shifts were 0.32 V off, where 0.25 was allowed and predicting no change gives 0.44. That supports a large change's direction, and not its size. The other quantities are unchecked. No measured shift was compared for Tb. Measured with Ti alone, in other stacks: about +0.25 V for 1 nm of its oxide (Maeng et al., Applied Physics Letters 96, 082905, 2010).", "limits": "There is no silicon channel, gate metal or fixed charge, and the layer was put at the interface by hand. The potentials have no explicit long-range electrostatics. PET-MAD's energies favour large dipoles more than r²SCAN's do, so it probably exaggerates differences between layers. The slab's free faces can set its gap. The melt's height is fixed by an assumed volume for each oxide, which the added thickness mostly repeats.", "note": "This is one small glass. Its step scatters from glass to glass by 0.6 to 1.2 V, depending on the layer, so only the mean of many is a prediction. A state's shares are as our DFT code divides it among the atoms, and another division would give other shares.", "caution": "Some of these results are doubtful; see the notes after them.", "zero_of_the_shifts": "The blank only adds HfO₂ to HfO₂, which should shift nothing, yet its vacuum step lies 0.26 ± 0.05 V from that of the stack with no layer, for an unknown cause. So the zero of these shifts is unsure by about that much, and those from the blank were mostly more negative than the measured ones. This layer's mean shift is negative from the blank and positive from the stack with no layer, so the calculation doesn't show which way it moves a threshold.", "threshold_shift_of_all_cells_V": {"mean": -0.234, "standard_error": 0.068, "cells": 128, "mean_from_the_stack_with_no_layer": 0.031}, "r2SCAN": {"vacuum_step_hafnia_less_silica_eV": -1.938, "slab_gap_eV": 2.719, "highest_filled_state_shares": {"O": 0.94, "Si": 0.04, "Hf": 0.0, "Ti": 0.01, "Tb": 0.01}, "lowest_empty_state_shares": {"O": 0.25, "Si": 0.0, "Hf": 0.07, "Ti": 0.67, "Tb": 0.01}, "threshold_shift_V": 0.015, "largest_force_left_eV_per_angstrom": 0.083, "dopants": {"Tb": {"effective_coordination_number": 4.38, "oxygen_bond_angstrom": 2.199, "share_of_its_oxygens_on_Si": 0.47, "share_of_its_oxygens_on_Hf": 0.53}, "Ti": {"effective_coordination_number": 4.66, "oxygen_bond_angstrom": 1.902, "share_of_its_oxygens_on_Si": 0.29, "share_of_its_oxygens_on_Hf": 0.59}}, "Si_O_Si_bridges": 40, "oxygens_on_one_Si": 17, "O_O_bonds": 0}, "structure_from_the_learned_potentials": {"cell_angstrom": [10.5, 10.5, 29.0], "elements": "O O O O O Si O Si O O O O Si O Si O Si O Si O O O O Si O Si Si Si O Si O O O Si O Si Si O Si Si O O Si O O Si O Si O O O O O O O Si Si O O O O Si O O O O O O Si O O Si O O O O Hf O Hf Hf Hf Hf O O O O O O O Hf O O O O O O Hf O Hf Hf O O O O O O Hf O O O O Hf O Hf O O O Hf O Hf O O O O Hf O O O O O Hf Hf Hf O O Hf Hf O O Hf O Hf Hf Hf O O O O O O Ti O Ti Tb Tb Tb O Tb O Ti O O O O O Ti", "tags": "1110100010101001100111111110100100011111110100100011001110100000010000101121112222212122212111212212111121221121212122222211221222121111121121121111111111111111111111", "positions_angstrom": [[5.139, 2.047, 10.284], [2.631, 7.62, 9.817], [4.081, 3.438, 12.268], [7.817, 4.798, 7.957], [10.364, 4.112, 12.178], [1.522, 1.25, 6.206], [5.402, 3.393, 7.7], [4.64, 0.647, 6.337], [5.842, 9.982, 13.002], [2.52, 8.545, 5.386], [3.953, 4.293, 9.77], [1.077, 5.396, 6.687], [5.61, 0.774, 9.412], [9.558, 6.74, 7.918], [8.636, 4.002, 6.801], [9.616, 0.842, 9.144], [3.635, 7.147, 11.047], [3.071, 0.876, 6.092], [10.462, 2.067, 8.559], [3.974, 8.396, 12.021], [6.911, 2.023, 14.141], [7.655, 6.844, 9.732], [3.535, 0.369, 11.983], [9.776, 4.896, 13.509], [8.565, 2.568, 10.887], [7.66, 9.269, 16.567], [4.738, 9.805, 11.846], [1.106, 8.886, 6.103], [6.771, 5.042, 11.517], [4.436, 5.568, 5.705], [0.708, 10.421, 5.643], [0.381, 2.984, 9.814], [4.964, 9.688, 5.704], [10.241, 6.297, 6.499], [1.336, 2.779, 5.6], [7.09, 1.578, 15.641], [3.9, 2.965, 10.745], [7.169, 1.029, 9.202], [2.378, 0.496, 10.837], [8.411, 1.059, 10.214], [2.875, 6.096, 11.989], [9.46, 5.066, 10.011], [2.011, 4.146, 6.233], [8.429, 10.338, 11.231], [1.316, 8.785, 7.73], [4.153, 4.334, 8.185], [0.985, 10.421, 11.372], [5.995, 3.208, 6.176], [0.04, 7.7, 5.721], [4.352, 5.691, 7.326], [9.907, 6.536, 13.36], [7.017, 7.606, 12.218], [7.597, 3.036, 6.07], [9.241, 5.176, 5.831], [2.778, 10.179, 9.451], [9.771, 3.672, 10.754], [6.621, 6.527, 10.997], [9.753, 3.099, 7.542], [5.102, 6.769, 10.449], [5.626, 4.54, 5.311], [3.855, 8.33, 7.625], [4.02, 8.399, 5.995], [4.667, 7.1, 5.259], [5.421, 1.825, 5.572], [1.115, 1.322, 7.751], [5.388, 9.955, 10.342], [2.792, 3.655, 7.586], [5.012, 0.698, 7.921], [2.661, 8.774, 8.647], [3.067, 4.83, 5.191], [2.548, 2.09, 10.509], [8.626, 5.834, 8.886], [0.78, 8.28, 15.077], [2.189, 0.272, 19.975], [2.295, 1.993, 23.808], [8.542, 1.862, 16.375], [4.063, 9.275, 19.654], [5.504, 3.118, 19.995], [7.544, 8.391, 23.381], [2.293, 5.804, 22.286], [0.544, 8.392, 23.384], [0.545, 3.14, 23.383], [7.545, 6.918, 21.993], [9.195, 0.256, 20.141], [0.544, 9.642, 21.799], [0.278, 0.131, 18.168], [0.545, 1.669, 21.993], [5.795, 7.246, 23.807], [0.545, 4.392, 21.8], [4.158, 3.841, 16.47], [9.292, 9.685, 23.754], [9.507, 6.449, 16.238], [2.248, 2.956, 19.955], [9.284, 8.18, 19.637], [9.293, 1.993, 23.807], [9.36, 2.975, 19.839], [4.045, 8.391, 23.384], [7.543, 1.668, 21.993], [5.59, 1.606, 18.585], [5.794, 5.804, 22.285], [5.792, 2.27, 16.529], [2.456, 2.802, 16.096], [4.096, 0.17, 18.22], [0.56, 4.429, 14.482], [2.294, 7.244, 23.809], [5.889, 8.224, 19.945], [5.793, 0.555, 22.282], [9.294, 7.244, 23.808], [5.937, 5.604, 20.214], [0.458, 5.284, 18.1], [4.042, 4.39, 21.802], [9.269, 6.628, 18.247], [7.544, 9.642, 21.797], [0.955, 4.118, 16.394], [4.042, 9.641, 21.8], [7.555, 5.461, 18.196], [2.292, 9.686, 23.757], [2.293, 0.556, 22.284], [0.544, 6.919, 21.994], [9.294, 0.556, 22.282], [5.794, 1.995, 23.808], [5.793, 4.436, 23.759], [5.872, 0.268, 20.137], [9.325, 5.507, 20.102], [7.544, 3.14, 23.384], [4.044, 1.668, 21.994], [2.417, 5.43, 20.082], [4.044, 6.917, 21.997], [7.542, 4.391, 21.8], [2.291, 4.435, 23.76], [7.498, 4.118, 19.758], [9.294, 5.805, 22.284], [7.592, 9.369, 19.72], [7.396, 2.477, 18.613], [3.846, 2.667, 18.221], [0.574, 9.321, 19.719], [2.252, 1.238, 18.083], [9.294, 4.434, 23.756], [0.703, 8.054, 17.898], [9.17, 1.534, 18.302], [5.794, 9.686, 23.756], [0.528, 4.038, 19.747], [5.856, 6.71, 18.565], [4.044, 3.14, 23.384], [6.868, 10.405, 15.645], [9.017, 9.091, 13.523], [2.07, 10.486, 16.509], [7.4, 8.035, 17.774], [0.522, 2.685, 17.894], [9.287, 9.297, 16.296], [7.186, 8.871, 13.53], [4.682, 4.496, 14.68], [0.68, 9.36, 16.544], [2.451, 6.646, 18.234], [6.375, 3.846, 13.249], [9.966, 9.013, 11.617], [4.433, 5.121, 18.127], [2.794, 4.679, 13.469], [8.339, 4.48, 13.974], [3.798, 3.968, 19.822], [4.245, 7.847, 18.093], [2.312, 8.244, 19.877], [7.612, 10.434, 17.986], [7.409, 8.084, 15.227], [2.528, 5.308, 16.324], [9.572, 7.638, 14.872]]}, "structure_after_r2SCAN": {"cell_angstrom": [10.5, 10.5, 29.0], "elements": "O O O O O Si O Si O O O O Si O Si O Si O Si O O O O Si O Si Si Si O Si O O O Si O Si Si O Si Si O O Si O O Si O Si O O O O O O O Si Si O O O O Si O O O O O O Si O O Si O O O O Hf O Hf Hf Hf Hf O O O O O O O Hf O O O O O O Hf O Hf Hf O O O O O O Hf O O O O Hf O Hf O O O Hf O Hf O O O O Hf O O O O O Hf Hf Hf O O Hf Hf O O Hf O Hf Hf Hf O O O O O O Ti O Ti Tb Tb Tb O Tb O Ti O O O O O Ti", "tags": "1110100010101001100111111110100100011111110100100011001110100000010000101121112222212122212111212212111121221121212122222211221222121111121121121111111111111111111111", "positions_angstrom": [[5.178, 2.052, 10.274], [2.644, 7.629, 9.823], [4.171, 3.404, 12.255], [7.817, 4.798, 7.957], [10.434, 4.009, 12.139], [1.522, 1.25, 6.206], [5.402, 3.393, 7.7], [4.64, 0.647, 6.337], [5.872, 9.975, 13.031], [2.52, 8.545, 5.386], [3.967, 4.295, 9.771], [1.077, 5.396, 6.687], [5.629, 0.774, 9.398], [9.558, 6.74, 7.918], [8.636, 4.002, 6.801], [9.629, 0.844, 9.186], [3.692, 7.158, 11.014], [3.071, 0.876, 6.092], [10.462, 2.067, 8.559], [4.036, 8.383, 12.014], [7.345, 1.884, 13.949], [7.703, 6.905, 9.701], [3.553, 0.343, 11.983], [9.923, 4.795, 13.474], [8.542, 2.614, 10.857], [7.962, 9.114, 16.402], [4.782, 9.802, 11.86], [1.106, 8.886, 6.103], [6.864, 5.13, 11.495], [4.436, 5.568, 5.705], [0.708, 10.421, 5.643], [0.405, 2.989, 9.791], [4.964, 9.688, 5.704], [10.241, 6.297, 6.499], [1.336, 2.779, 5.6], [7.497, 1.454, 15.45], [3.929, 2.964, 10.732], [7.185, 1.04, 9.161], [2.41, 0.494, 10.825], [8.39, 1.096, 10.21], [2.985, 6.071, 11.948], [9.471, 5.084, 10.016], [2.011, 4.146, 6.233], [8.375, 10.4, 11.26], [1.316, 8.785, 7.73], [4.153, 4.334, 8.185], [1.0, 10.43, 11.32], [5.995, 3.208, 6.176], [0.04, 7.7, 5.721], [4.352, 5.691, 7.326], [10.07, 6.415, 13.23], [7.09, 7.709, 12.142], [7.597, 3.036, 6.07], [9.241, 5.176, 5.831], [2.806, 10.18, 9.44], [9.795, 3.677, 10.72], [6.672, 6.605, 10.963], [9.753, 3.099, 7.542], [5.158, 6.811, 10.391], [5.626, 4.54, 5.311], [3.855, 8.33, 7.625], [4.02, 8.399, 5.995], [4.667, 7.1, 5.259], [5.421, 1.825, 5.572], [1.115, 1.322, 7.751], [5.428, 9.969, 10.354], [2.792, 3.655, 7.586], [5.012, 0.698, 7.921], [2.661, 8.774, 8.647], [3.067, 4.83, 5.191], [2.581, 2.087, 10.508], [8.626, 5.834, 8.886], [1.034, 8.127, 14.857], [2.573, 0.024, 19.782], [2.66, 1.742, 23.616], [8.935, 1.704, 16.223], [4.422, 9.04, 19.463], [5.866, 2.881, 19.807], [7.91, 8.14, 23.189], [2.658, 5.554, 22.094], [0.909, 8.141, 23.192], [0.91, 2.89, 23.192], [7.91, 6.667, 21.801], [9.536, 0.027, 19.943], [0.909, 9.392, 21.607], [0.653, -0.091, 17.997], [0.91, 1.418, 21.802], [6.16, 6.995, 23.616], [0.91, 4.141, 21.609], [4.522, 3.601, 16.288], [9.657, 9.434, 23.563], [9.732, 6.368, 16.047], [2.634, 2.736, 19.84], [9.63, 7.96, 19.444], [9.658, 1.742, 23.615], [9.743, 2.749, 19.664], [4.41, 8.14, 23.193], [7.908, 1.417, 21.801], [5.967, 1.382, 18.396], [6.159, 5.553, 22.094], [6.184, 2.107, 16.348], [2.824, 2.569, 15.876], [4.486, -0.065, 18.026], [0.742, 4.331, 14.407], [2.659, 6.993, 23.618], [6.242, 7.98, 19.783], [6.158, 0.304, 22.091], [9.659, 6.993, 23.617], [6.29, 5.362, 20.019], [0.777, 5.039, 17.865], [4.407, 4.14, 21.61], [9.632, 6.424, 18.034], [7.909, 9.391, 21.606], [1.298, 3.825, 16.217], [4.407, 9.39, 21.608], [7.919, 5.257, 18.013], [2.657, 9.435, 23.566], [2.658, 0.305, 22.092], [0.91, 6.668, 21.802], [9.659, 0.305, 22.09], [6.159, 1.744, 23.616], [6.158, 4.185, 23.568], [6.23, 0.039, 19.953], [9.702, 5.273, 19.915], [7.909, 2.889, 23.192], [4.409, 1.418, 21.803], [2.765, 5.202, 19.862], [4.409, 6.666, 21.805], [7.907, 4.14, 21.608], [2.656, 4.184, 23.569], [7.877, 3.91, 19.567], [9.66, 5.554, 22.093], [7.929, 9.146, 19.529], [7.772, 2.264, 18.457], [4.188, 2.424, 18.043], [0.93, 9.075, 19.52], [2.63, 0.961, 17.875], [9.659, 4.183, 23.565], [1.024, 7.822, 17.69], [9.549, 1.318, 18.148], [6.16, 9.435, 23.565], [0.908, 3.818, 19.556], [6.213, 6.487, 18.38], [4.409, 2.889, 23.193], [7.247, 10.285, 15.438], [9.211, 9.02, 13.375], [2.436, 10.225, 16.32], [7.728, 7.864, 17.61], [0.934, 2.435, 17.759], [9.59, 9.155, 16.152], [7.339, 8.952, 13.467], [5.046, 4.377, 14.575], [0.997, 9.152, 16.337], [2.803, 6.421, 17.997], [6.604, 3.702, 13.074], [9.953, 9.034, 11.378], [4.79, 4.9, 17.918], [3.038, 4.729, 13.509], [8.481, 4.426, 13.968], [4.162, 3.729, 19.636], [4.61, 7.629, 17.911], [2.661, 8.009, 19.669], [7.886, 10.26, 17.806], [7.64, 7.981, 15.082], [2.846, 5.067, 16.089], [9.778, 7.554, 14.668]]}, "notes_on_the_results": {"known_limit": "Where our DFT code holds a lanthanide's 4f shell in the core, it uses pslibrary's PAW files with an added f projector. That projector was set by agreement with VASP, so a repeat in VASP isn't wholly independent. "}, "run_times": ["melt and quench of 2 cells with the learned potential PET-MAD, 64 runs (166 atoms): 2,041 to 7,983 s each on 4 vCPUs (AMD EPYC, Intel Xeon).", "r²SCAN relaxation in our DFT code, 128 runs (166 atoms): 125 to 1,268 s each on 16 vCPUs (AMD EPYC, Intel Xeon).", "HSE06 single point in our DFT code, 4 runs (166 atoms): 578 to 921 s each on 16 vCPUs (AMD EPYC, Intel Xeon)."]}